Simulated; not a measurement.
{"formula": "V(PO4)F", "space_group": "P-1", "property": "orbital make-up of the electronic states", "method": {"name": "r²SCAN+U (U = 1 eV on V), with Löwdin's projections of the states", "program": "our DFT code", "known_error": "In our tests on eleven compounds of Cr to Ni, VASP's U, which acts on other orbitals than our DFT code's, gave the d states 1 to 9 points more of the valence edge, in one made the lowest empty state another band's, and moved the d states' centre up by up to 0.4 eV and the anion's p down by up to 0.6 in the five where those were compared, while another choice of orbitals often changes a share by 10 to 60% of itself."}, "notes": ["Our DFT code projects the states on free atoms' orbitals, made orthogonal by Löwdin's method, and our own script averages over energy, so counts and shares are approximate.", "A shell's centre is the mean energy of the middle 80% of its filled states, over all its element's atoms, and its marks are the means around their 10% and 90% points. Its count includes its share of the bonds, so a formally empty shell has one too.", "What a shell has below the lowest energy that is counted, as in the 2s bands of N, O and F, is left out, so its count can be short.", "Energies are from the valence-band top, and states are counted down to −12 eV. A shell may have gaps between its marks, so its centre is a mean and needn't be a level. Weight in a distant band can pull a mark far out, and the centre too.", "The U lowers the filled states of the shell that it acts on and raises the empty ones, so these figures depend on its size.", "The shares of the highest filled and the lowest empty state are means over any states that are degenerate with them. Those within 0.3 eV can differ, since a flatter band nearby can outweigh that state.", "The rest of the states lies in shells that aren't named, such as most elements' outer s, or in no orbital, as between the atoms. Most metals' empty p shells aren't projected on, so their neighbours' counts and shares take in part of that weight.", "The remaining notes are on the crystal's structure and ground state.", "r²SCAN+U can choose the wrong magnetic order, or give one to a crystal that really has none.", "A U can give moments to a compound with one d electron that really has none, as it does the metal SrVO₃, and VO₂, whose ions really pair."], "caution": "The crystal's structure or ground state is in some doubt; see the notes after the results.", "structure": {"cell": {"a": 5.107, "b": 5.133, "c": 7.234, "alpha": 108.01, "beta": 109.4, "gamma": 94.69}, "sites": [["V", "1a", 0, 0, 0], ["V", "1h", 0.5, 0.5, 0.5], ["P", "2i", 0.1221, 0.4253, 0.7613], ["O", "2i", 0.1614, 0.2696, 0.9123], ["O", "2i", 0.1745, 0.6616, 0.4092], ["O", "2i", 0.1874, 0.7447, 0.8867], ["O", "2i", 0.3436, 0.3708, 0.6592], ["F", "2i", 0.32, 0.1509, 0.2658]], "relaxed_in": "r²SCAN+U (U = 1 eV on V)", "starting_structure": "a calculated one from the Alexandria database"}, "values": {"filled_shells": {"V 3d": {"electrons_per_atom": 2.8, "centre_eV": -3.6, "lower_mark_eV": -7.2, "upper_mark_eV": -0.1}, "P 3p": {"electrons_per_atom": 1.0, "centre_eV": -5.88, "lower_mark_eV": -7.1, "upper_mark_eV": -2.9}, "O 2p": {"electrons_per_atom": 4.9, "centre_eV": -3.61, "lower_mark_eV": -7.2, "upper_mark_eV": -1.3}, "F 2p": {"electrons_per_atom": 5.5, "centre_eV": -4.63, "lower_mark_eV": -6.3, "upper_mark_eV": -2.8}}, "shares_within_0.3_eV_of_the_valence_band_top_percent": {"V 3d": 63, "O 2p": 27, "F 2p": 7, "P 3p": 1, "the rest": 3}, "shares_within_0.3_eV_of_the_conduction_band_bottom_percent": {"V 3d": 78, "O 2p": 16, "F 2p": 2, "P 3p": 2, "the rest": 3}, "shares_of_the_highest_filled_state_percent": {"V 3d": 55, "O 2p": 35, "F 2p": 7, "P 3p": 1, "the rest": 2}, "shares_of_the_lowest_empty_state_percent": {"V 3d": 82, "O 2p": 9, "P 3p": 5, "F 2p": 1, "the rest": 3}, "other_spins_edge_below_the_valence_band_top_eV": 0.85, "other_spins_edge_above_the_conduction_band_bottom_eV": 0.87, "top_and_bottom_have_opposite_spins": false}, "ground_state": {"method": "r²SCAN+U", "program": "our DFT code", "energy_above_hull_meV_per_atom": 6, "magnetic_order": "ferromagnetic"}, "notes_on_the_results": {"notes": ["The remaining notes are on the crystal's structure and ground state.", "The crystal lies 6 meV per atom above another structure of this formula, one from the Materials Project in space group C2/c.", "The electrons with a U may settle in several states, and this is the lowest that a search found in this cell."]}, "run_times": {"this_property": ["Our DFT code, r²SCAN+U single point with density of states (14 atoms, 144 k-points, 1,296-point k-mesh for the density of states, spin-polarised): 72 s on 16 vCPUs (AMD EPYC)."]}}